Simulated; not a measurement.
{"formula": "RuOBr2", "space_group": "Immm", "property": "magnetic ground state among collinear orders", "method": {"name": "r²SCAN+rVV10", "program": "dft", "known_error": "On insulators without a U in our tests, it told rightly whether a magnet has a net moment or is an antiferromagnet in 124 of 135, missed measured ordered moments by 0.4 μB on average, and gave an order to 9 of 22 that really have none. Its competing phases and elements may have used any of our builds. Put on one zero, their energies agreed within 0.13 meV per atom in nine of ten, but about one magnetic run in fifty ended in another state."}, "notes": ["The moments are spins alone, and a site's is that within a sphere whose radius is about 0.4 of its atom's shortest bond. That holds only a third to three quarters of a 4d or 5d ion's spin.", "Without a U, the gap in r²SCAN+rVV10 of a compound with moments on an open d shell can be several times too narrow."], "caution": "Some of these results are doubtful; see the notes after them.", "values": {"magnetic_order": "antiferromagnetic", "kind_of_order_is_decided_in_this_method": true, "net_moment_μB_per_formula_unit": 0.0, "site_moments_μB": {"Ru": [0.59, -0.59]}, "list_of_orders": [{"order": "spins opposed in all of the Ru–Ru pairs at 3.66 Å, all at 3.72 Å and half at 6.57 Å", "energy_meV_per_magnetic_atom": -92}, {"order": "the ground state's order (spins opposed in all of the Ru–Ru pairs at 3.66 Å, none at 3.72 Å and half at 6.57 Å)", "energy_meV_per_magnetic_atom": -88}, {"order": "spins opposed in none of the Ru–Ru pairs at 3.66 Å, none at 3.72 Å and all at 6.57 Å (0.2 μB on Ru)", "energy_meV_per_magnetic_atom": -18.5}, {"order": "parallel spins (0.2 μB on Ru)", "energy_meV_per_magnetic_atom": -17.2}, {"order": "no moments", "energy_meV_per_magnetic_atom": 0}]}, "structure": {"cell": {"a": 3.679, "b": 3.714, "c": 12.091}, "sites": [["Ru", "2a", 0, 0, 0], ["O", "2b", 0, 0.5, 0.5], ["Br", "4j", 0.5, 0, 0.3575]], "relaxed_in": "r²SCAN+rVV10", "starting_structure": "a calculated one from the Open Quantum Materials Database"}, "ground_state": {"method": "r²SCAN+rVV10", "program": "dft", "energy_above_hull_meV_per_atom": 0}, "notes_on_the_results": {"notes": ["By their coarse meshes of k-points, the list's energies can be several meV off.", "Spins are opposed in all of the Ru–Ru pairs at 3.68 Å and in none at 3.71 Å. The spins form alternating (101) layers, 3.5 Å apart. The pairs that O bridges at over 140° are Ru–O–Ru at 3.68 Å (180°), all opposed.", "This is the lowest state found from eight collinear starts. The list's distances and energies, per Ru, are from rougher runs with fewer k-points, on the structure relaxed from parallel spins. With the two compared states relaxed and with the full k-points, this state lies 66 meV per Ru below parallel spins. The order that is lowest in the list ends 0.2 meV per Ru above this one. In the list, the states at −18.5, −17.2 and 0 are metals.", "The ground state leaves out spin–orbit coupling, which is strong on Ru, and can change or remove the moments, and with them the order and any gap."]}}